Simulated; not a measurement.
{"formula": "Sc2Au2In", "space_group": "P4/mbm", "property": "relaxed structure and formation energy", "method": {"name": "r²SCAN", "program": "our DFT code", "known_error": "On alloys and other crystals with few anions or none in our tests, it missed measured formation enthalpies by 0.05 eV per atom and volumes by 1.5% on average. Its competing phases and elements may have used any of our builds. Put on one zero, their energies agreed within 0.13 meV per atom in nine of ten, but about one magnetic run in fifty ended in another state."}, "notes": ["A learned potential took the relaxation's first steps, and DFT finished it. No distortion of lower symmetry was looked for, except any that an order of spins or orbitals brings, so the crystal may be unstable against one.", "The values with spin–orbit coupling rest on a further run, with no atom moved. All the others leave it out. In our tests on six compounds, our DFT code and VASP differed by 0.01 eV per atom on average in the coupling's effect on the formation energy.", "The hull is built from a list of measured and predicted phases of these elements, in the same method. Most of those were relaxed by a learned potential and then loosely by DFT, which in a few left the potential's cell as it was.", "In our tests the cohesive energies of 22 transition metals missed by 0.4 eV per atom on average, and a compound carries its elements' errors in proportion.", "The states at the Fermi level are averaged over about 0.1 eV.", "The formation energy is relative to hcp Sc (ferromagnetic in r²SCAN, unlike the real metal; the moments lower that metal by about 40 meV per Sc atom), fcc Au and tetragonal In."], "values": {"formation_energy_eV_per_atom": -0.823, "energy_above_hull_meV_per_atom": 0, "cohesive_energy_eV_per_atom": 4.28, "band_gap_eV": 0.0, "states_at_fermi_level_per_eV_per_atom": 0.46, "unenhanced_sommerfeld_coefficient_mJ_per_K2_per_mol_of_atoms": 1.07, "density_g_per_cm3": 9.83, "volume_Å3_per_atom": 20.24, "magnetic_order": "none", "formation_energy_with_spin_orbit_eV_per_atom": -0.853, "band_gap_with_spin_orbit_eV": 0.0, "states_at_fermi_level_with_spin_orbit_per_eV_per_atom": 0.48, "dimensions_of_bonding": 3, "is_polar": false, "nearest_neighbours_Å": {"Sc–Au": 2.8, "Au–In": 3.0}, "neighbours": {"Sc": "6 Au (2 at 2.80 and 4 at 2.87 Å), 4 In at 3.34 Å and 3 Sc (2 at 3.44 and 1 at 3.59 Å)", "Au": "6 Sc (2 at 2.80 and 4 at 2.87 Å), 1 Au at 2.84 Å and 2 In at 3.00 Å", "In": "4 Au at 3.00 Å, 8 Sc at 3.34 Å and 2 In at 3.44 Å"}, "lowest_mixture_of_other_formulas": [{"formula": "ScAuIn", "space_group": "P-62c", "share_of_atoms": 0.6, "formation_energy_eV_per_atom": -0.748, "structure_is_by_analogy": true}, {"formula": "ScAu", "space_group": "Cmcm", "share_of_atoms": 0.4, "formation_energy_eV_per_atom": -0.86, "structure_is_by_analogy": true}], "energy_above_that_mixture_meV_per_atom": -30}, "structure": {"cell": {"a": 7.668, "c": 3.442}, "sites": [["Sc", "4g", 0.1658, 0.6658, 0], ["Au", "4h", 0.369, 0.869, 0.5], ["In", "2b", 0, 0, 0.5]], "relaxed_in": "r²SCAN", "before_relaxation": {"source": "a calculated one from the Open Quantum Materials Database", "space_group": "P4/mbm", "cell": {"a": 7.716, "c": 3.455}, "sites": [["Sc", "4g", 0.1665, 0.6665, 0], ["Au", "4h", 0.3692, 0.8692, 0.5], ["In", "2b", 0, 0, 0.5]]}}, "notes_on_the_results": {"notes": ["The ScAu in the mixture lies 5 meV per atom below a measured form, which is in space group Pm-3m (COD 1510291).", "Another structure of this formula, one from the Materials Project in space group P4_2/mnm, lies 3 meV per atom below the crystal, which counts as a tie, and has nearly the same volume.", "The relaxed crystal is itself among the listed phases, one built by analogy with a form of Lu₂Au₂In.", "No lower state came from starting with parallel or opposed spins."]}, "run_times": {"relaxation_and_ground_state": ["The learned potential PET-MAD, first guess at the structure, which DFT may not use (10 atoms): 10 s on 4 vCPUs (AMD EPYC).", "Our DFT code, r²SCAN single point, 9 runs (10 atoms): from 8 s (160 k-points, light settings) to 26 s (160 k-points, spin-polarised, light settings) on 4 vCPUs (AMD EPYC), summing to 2.2 min.", "Our DFT code, r²SCAN single point, 3 runs (20 atoms, 96 k-points, spin-polarised, light settings): 10 to 18 s each on 16 vCPUs (AMD EPYC), summing to 43 s.", "Our DFT code, r²SCAN relaxation (10 atoms, 192 k-points, 5 steps): 6 s on 16 vCPUs (AMD EPYC).", "Our DFT code, r²SCAN single point with band energies (10 atoms, 216 k-points, bands at 125 k-points): 10 s on 16 vCPUs (AMD EPYC).", "Our DFT code, r²SCAN single point with density of states (10 atoms, 108 k-points, 864-point k-mesh for the density of states): 21 s on 4 vCPUs (AMD EPYC).", "Our DFT code, r²SCAN+SOC single point with density of states (10 atoms, 108 k-points, 864-point k-mesh for the density of states): 29 s on 16 vCPUs (AMD EPYC).", "Together these used 34 vCPU-minutes."]}}